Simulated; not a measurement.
{"formula": "Ga7AlAs8", "space_group": "F-43m", "property": "point defect", "of": {"defect": "Al on Ga's site", "site": ["Ga", "24g", 0.0002, 0.25, 0.25]}, "method": {"name": "r²SCAN supercell at one k-point, searched from several starting structures in PBEsol, corrected for its size, and set against HSE06's band edges, with the energies of the states that are stable or nearly so from a larger supercell of 128 atoms", "program": "VASP 6.6.1, with our DFT code for the band edges and the permittivity, and pydefect 0.10.1 for the correction", "known_error": "This sort of defect wasn't checked systematically, but donors' levels deeper than 0.1 eV were 0.4 eV from measured ones on average, and anion vacancies' 0.6 eV; formation energies were 0.5 eV off for Schottky and Frenkel pairs, nearly all in halides, and a like calculation of neutral oxygen vacancies was 0.8 eV off; those tests had no larger supercell."}, "notes": ["An electron that might trap itself beside it wasn't sought. Only the nearest neighbours are listed, so longer bonds may be left out. An element's sites are numbered in the order in which the structure lists them."], "structure": {"cell": {"a": 11.337}, "sites": [["Ga", "4a", 0, 0, 0], ["Ga", "24g", 0.0002, 0.25, 0.25], ["Al", "4b", 0.5, 0.5, 0.5], ["As", "16e", 0.3751, 0.3751, 0.3751], ["As", "16e", 0.875, 0.875, 0.875]], "relaxed_in": "r²SCAN", "starting_structure": "an ordered model of a disordered alloy, made by putting other elements into a structure from the Materials Project or the Crystallography Open Database and relaxing it with the learned potential PET-OMat"}, "values": {"host_band_gap_eV": 1.46, "stable_charges": [0], "transition_levels": [], "formation_energy_with_fermi_level_at_valence_band_top_eV": {"0": 0.02}, "formation_energy_with_fermi_level_in_mid_gap_eV": 0.02, "growth_for_these_energies": {"favours_the_defect": "most", "chemical_potentials_from_elements_at_0_K_eV": {"Al": -0.34, "Ga": 0.0}, "in_equilibrium_with": ["solid AlAs from the Materials Project"]}}, "ground_state": {"method": "r²SCAN", "program": "our DFT code", "energy_above_hull_meV_per_atom": 1, "magnetic_order": "none"}, "notes_on_the_results": {"notes": ["Charges from +2 to −2 were calculated, in a supercell of 64 atoms whose images lie 11.3 Å apart. There, at one mean-value k-point, away from Γ, VASP relaxed 31 defect structures with PBEsol, and then, with r²SCAN, the best at each charge that the defect held. A relaxation stops, often at its first step in the second functional, once it is predicted to gain under 4 meV more in the first or 8 meV in the second, and that gain is counted. One that runs out of steps may have up to 50 meV left. The size correction (after Kumagai and Oba) uses a static permittivity of 13.1. Each of two sites of Ga had its own search through the charges. The numbers here are for the site Ga2, on which the defect costs least in r²SCAN, to within 0.1 eV, in mid-gap.", "Aligned by the mean electrostatic potential, HSE06's valence-band top lies 0.17 eV below r²SCAN's, and its conduction-band bottom 0.23 eV above r²SCAN's, whose gap is 1.06 eV with the supercell's settings. Unless it is said below, a deep level stays put while those edges move, so its depth changes by that edge's shift.", "With r²SCAN, VASP also relaxed the states that are stable or nearly so in a larger supercell, of 128 atoms whose images lie 16.0 Å apart, and corrected them likewise. That changed their energies by 0.00 eV at 0. The results include those changes, while the structures and any other state's energy are the first cell's. Counting from the valence-band top, the first cell alone gave no level in the gap.", "The defect is neutral at every Fermi level, with no level in the gap.", "At a charge of 0, it has 4 As at 2.45 Å, where Ga had 4 As at 2.46 Å.", "These energies put the crystal 1 meV per atom above its competing phases of other formulas, which is within the functional's error, so it is taken as level with them, which narrows the chemical potentials' range or fixes them.", "The levels on the other site are only for information, and are from r²SCAN's energies in the first supercell, counted from HSE06's valence-band top. On Ga1 it costs 0.01 eV more in mid-gap, and has no level in the gap.", "The remaining notes are on the crystal's structure and ground state.", "At its size, the gap in r²SCAN is typically 20 to 40% too narrow, by our tests, and can be under half the real one."]}, "run_times": {"this_property": ["Our DFT code, r²SCAN single point (16 atoms, 3×3×3 k-mesh): 10 s on 4 vCPUs (AMD EPYC).", "Our DFT code, HSE06 single point (16 atoms, 4×4×4 k-mesh): 46 s on 16 vCPUs (AMD EPYC).", "Our DFT code, r²SCAN single point with band energies (16 atoms, 4×4×4 k-mesh, bands at 4 k-points): 15 s on 4 vCPUs (AMD EPYC).", "Our DFT code, r²SCAN DFPT Γ-point phonons, permittivity and Born charges with their ground state (16 atoms, 4×4×4 k-mesh, 7×7×7 k-mesh for the density and further k-points of its own for the field's response): 89 s on 16 vCPUs (AMD EPYC).", "pydefect, finite-size charge corrections, 29 runs: 2 s each on 4 vCPUs, summing to 58 s.", "Its runs, timed or not, include those on the perfect crystal, and any on an element, but not those behind its hull of competing phases."]}}